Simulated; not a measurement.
{"formula": "Cu2HgSiSe3S", "space_group": "Cm", "property": "surface energy and band edges", "of": {"face": "(0 0 1)", "terminations": ["half a plane of Cu, with 2 Se at 1.33 Å beneath it as cut", "half a plane of Cu, with Se at 1.14 Å beneath it as cut"]}, "method": {"name": "r²SCAN on a slab", "program": "dft"}, "notes": ["The cut leaves half of one plane on each side, and a face that ends in a whole plane can have very different values.", "The cut breaks 9.3 Cu–Se (2.42 to 2.44 Å) and 3.1 Cu–S (2.27 Å) bonds per nm², for the two new faces together.", "The slab's two sides differ, so its energy and stress are their means, and any pair of numbers is in the order of the terminations.", "The slab is bare and stoichiometric. A learned potential (PET-OMat) chose its cut.", "The values leave out spin–orbit coupling.", "The remaining notes are on the crystal's structure and ground state.", "r²SCAN puts Cu's and Ag's filled d levels too high, so such a compound's gap is typically 0.6 to 1.1 eV too narrow, and can close."], "caution": "Some of these results are doubtful; see the notes after them.", "structure": {"cell": {"a": 8.026, "b": 8.051, "c": 6.669, "beta": 126.51}, "sites": [["Cu", "4b", 0, 0.2351, 0], ["Hg", "2a", 0.501, 0, 0.4883], ["Si", "2a", 1.0006, 0, 0.4774], ["Se", "2a", 0.6435, 0, 0.2122], ["Se", "4b", 0.1289, 0.2204, 0.7511], ["S", "2a", 0.0912, 0, 0.2314]], "relaxed_in": "r²SCAN", "starting_structure": "a calculated one from the Open Quantum Materials Database", "slab": {"atoms": 32, "thickness_A": 21.4, "surface_cell": {"a": 5.68, "b": 5.68, "gamma": 90.2}}}, "values": {"mean_surface_energy_J_per_m2": null, "ionisation_energy_eV": null, "electron_affinity_eV": null}, "ground_state": {"method": "r²SCAN", "program": "dft", "energy_above_hull_meV_per_atom": 11, "magnetic_order": "none"}, "notes_on_the_results": {"notes": ["As cut, the slab has an electric field inside, from a polar cut or from charge that passes between its sides, and it wasn't relaxed. Another termination of this face needn't have one. Such a field tilts a slab's levels, and makes its energy depend on its thickness. So its figures are unreliable, and none is given as a value."], "on_the_method": {"known_error": "None applies, since it gives no value."}}, "run_times": {"this_property": ["The learned potential PET-OMat, first guess at the structure, which DFT may not use (8 atoms): 11 s on 4 vCPUs (AMD EPYC).", "The learned potential PET-OMat, screening and relaxations of candidate slabs, 4 runs (at most 128 atoms): from 55 s (1 face) to 3.0 min (13 faces) on 16 vCPUs, summing to 5.9 min.", "r²SCAN single point, 23 runs: from 22 s (16 atoms, 105 k-points) to 6.1 min (64 atoms, 54 k-points, cell with vacuum) on 16 vCPUs (AMD EPYC), summing to 41 min.", "r²SCAN single point, 5 runs: from 21 s (8 atoms, 175 k-points) to 54 s (24 atoms, 9 k-points, cell with vacuum) on 4 vCPUs (AMD EPYC), summing to 2.8 min.", "r²SCAN relaxation in a fixed cell, 6 runs (cell with vacuum): from 40 s (24 atoms, 16 k-points, 5 steps) to 3.2 min (64 atoms, 12 k-points, 6 steps) on 16 vCPUs (AMD EPYC), summing to 12 min.", "r²SCAN single point with band energies, 3 runs (cell with vacuum): from 95 s (40 atoms, 25 k-points, bands at 20 k-points) to 3.5 min (64 atoms, 15 k-points, bands at 17 k-points) on 16 vCPUs (AMD EPYC), summing to 8.7 min.", "r²SCAN single point with band energies, 2 runs (8 atoms, bands at 1 k-point): 15 s (100 k-points) and 21 s (5×5×5 k-mesh) on 4 vCPUs (AMD EPYC).", "HSE06 single point with band energies (8 atoms, 100 k-points, bands at 3 k-points): 53 s on 16 vCPUs (AMD EPYC).", "HSE06 single point, 3 runs (cell with vacuum): from 8.7 min (24 atoms, 9 k-points) to 2.2 h (48 atoms, 6 k-points) on 16 vCPUs (AMD EPYC), summing to 4.2 h.", "Together these used 86 vCPU-hours.", "These runs were for 6 cuts of its faces together."]}}